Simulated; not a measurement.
{"film": "amorphous In–Ga oxide (In:Ga = 1:1)", "defect": "one added H", "method": "Plane-wave PAW DFT in VASP 6.6.1, with the potentials In_d, Ga_d_GW, Zn, O and H, at 450 eV, in a periodic amorphous cell of about 72 metal atoms, made self-consistent at the one k-point (¼, ¼, ¼). Each run begins with a rough one in PBEsol, which in a charged cell gives a BRMIX warning, as it starts from neutral atoms. Every run is a single point at a structure that r²SCAN relaxed in our DFT code, in a cell that a learned potential had quenched. A defect's structure is a minimum from a search about one site. It needn't be the lowest there, nor its charge the stable one. The cell has one defect for about 100 O, and a uniform background cancels any charge. Its O are matched to the perfect film's by the least movement, which also names any vacant site, and a distance from the defect is from the nearest of that site and its H. r²SCAN and LAK are meta-GGAs, and HSE06 is a screened hybrid. A shift is a core electron's binding energy, as XPS sees it, less its element's mean in the perfect cell. An initial-state shift has no hole, and is that of the depth of r²SCAN's 1s level, for the metals too. A shift with the hole comes from the cost in total energy of taking an electron from one atom's O 1s, In 3d, Ga 2p or Zn 2p shell and out of the cell, while the valence electrons relax, without spin, and the atoms and the other core electrons are held. That cost less the 1s level's depth is set against its mean over eight O, or two atoms of that metal, drawn at random from the perfect cell, and the difference is added to the initial-state shift. A defect's cell is aligned with the perfect one on the levels of the half of the atoms that lie furthest from the defect. The atoms described are any hydroxyl's O, the nearest metal to any H on metal and, where electrons are trapped, the nearby metal or pair of metals whose spheres gain most s electrons in r²SCAN. Beside an H, those must also match the metals that hold the electrons in our DFT code. If that leaves no O or no metal, the most changed one is added, which is that within 4 Å whose 1s level the defect moves most, up or down. In, Ga and Zn count as bonded to O within 2.65, 2.35 and 2.5 Å, and to H within 2.45, 2.2 and 2.25, and H to O within 1.3.", "film's_making": "The film is modelled by 8 cubic, periodic and stoichiometric cells of 180 atoms, with no surface and no hydrogen of their own. A learned potential cooled each from a melt, at 10 K/ps from 1,900 to 700 K, at no pressure. r²SCAN relaxed the cells to zero pressure, though a cube keeps a shear stress of about 1 GPa, and aged them: it put a vacancy (neutral, and +2) or a proton at each O, or a hydride beside each metal atom, relaxed, undid that and relaxed again, and kept any form that was over 0.04 eV lower with no O–O or metal–metal bond. A wider search can still find lower ones. A sputtered or ALD film isn't made so, and its structure may differ.", "known_errors": "An initial-state shift can have the wrong sign beside a defect: in our first 450 or so defects, r²SCAN's hole added 0.4 to 1.0 eV at a hydroxyl, and took 0.3 to 1.0 eV from a metal with trapped electrons, 0.2 ± 0.1 from a hydride's metal and 0.1 ± 0.2 from an O beside a vacancy. Beside a charged defect that was alone, with no free carriers, the shifts would be roughly 0.2 eV higher for each positive charge and lower for each negative one, which can be 100% of them, and that isn't added. The few drawn atoms leave the zero of the shifts with a hole unsure by about 0.04 eV, or 8% of a shift of 0.5 eV. In five defects' cells, a cutoff of 600 eV or four k-points moved r²SCAN's shifts by at most 0.01 eV, or 2% of their mean size. Between gases, such shifts were within about 5% of those of PySCF with all electrons, though each metal had only two or three gases. No larger cell was tried, and no second code has repeated a film.", "lab_check": "Against hydroxyls' measured O 1s shifts in eight crystalline hydroxides and oxyhydroxides, r²SCAN's were 14% (0.16 eV) off on average, mostly too small, which passes our bar of 25%. LAK's and HSE06's were 12% off. In amorphous InGaZnO₄, ZnGa₂O₄ and ZnAl₂O₄, seven separations of O 1s from a metal's line, less the same in that metal's own oxide, were 92% (0.23 eV) off in r²SCAN, which misses that bar, though the sources themselves scatter by 0.1 to 0.3 eV. The shifts of metal–metal bonds in GaSe and InSe had the right sign and were 33% too small, but are too few for a test. No shift at a vacancy or a hydride was checked.", "series": "XPS shifts: added H atoms in amorphous In–Ga oxide (In:Ga = 1:1)", "cell": {"name": "cell 3, site 88", "atoms_with_no_defect": "In36 Ga36 O108", "side_Å": 13.2, "film's_density_g/cm³": 6.02}, "charge": "+1", "hydrogen_is": "a hydroxyl", "atoms_within_4_Å_of_the_defect_or_described_below,_by_their_numbers_in_this_cell,_xyz_in_Å": "H 180: 0.00 0.00 0.00; O 164: -0.87 0.20 -0.40; O 127: 1.36 -0.97 0.45; In 2: 0.60 -2.34 -1.10; Ga 50: -1.45 2.14 -0.65; In 34: -2.51 -0.99 0.13; O 179: -0.95 -2.54 0.41; Ga 61: 2.63 0.28 0.92; O 151: 2.07 1.91 0.21; In 33: 0.32 -1.93 2.08; O 178: -0.35 0.10 2.86; O 112: -0.83 2.59 1.06; O 150: -0.54 2.08 -2.23; Ga 65: -1.56 1.41 2.28; O 88: -0.35 -1.60 -2.83; O 76: -2.86 0.17 1.84; O 163: 2.05 0.82 -2.68; In 8: -0.03 0.44 -3.47; O 86: -3.17 1.37 -0.80; Ga 36: 2.64 2.20 -1.58; O 141: 2.57 0.25 2.80; Ga 46: 1.10 0.96 3.64; In 0: 1.19 3.58 1.32", "about_this_form": ["A wider search in r²SCAN has since found a lower form at this site and charge.", "The film doesn't go back once this defect is undone, so its changes include a lasting rearrangement."], "atoms": [{"line": "O 1s of atom 164", "is": "a hydroxyl's O", "neighbours_(and_how_many_O_each_metal_has)": "Ga at 2.04 Å (5 O), In at 2.09 Å (6 O); H at 0.982 Å", "from_the_defect_Å": 0.98, "in_the_perfect_film": "Ga at 1.84 Å (4 O), In at 2.08 Å (5 O), In at 2.10 Å (5 O)", "moved_from_there_Å": 0.38, "initial-state_shift_in_r²SCAN_eV": -0.06, "of_which_the_change_from_the_perfect_film_eV": 0.32, "shift_with_the_hole_eV": {"r²SCAN": 0.53, "LAK": 0.66, "HSE06": 0.5}}, {"line": "Ga 2p of atom 65", "is": "the most changed metal within 4 Å", "neighbours": "O at 1.84, 1.86, 1.87 and 1.89 Å; nearest metal Ga at 3.02 Å", "from_the_defect_Å": 3.1, "in_the_perfect_film": "O at 1.85, 1.86, 1.87 and 1.88 Å; nearest metal Ga at 2.96 Å", "moved_from_there_Å": 0.11, "initial-state_shift_in_r²SCAN_eV": 0.34, "of_which_the_change_from_the_perfect_film_eV": 0.32, "shift_with_the_hole_eV": {"r²SCAN": 0.37, "LAK": 0.37, "HSE06": 0.37}}], "other_atoms_within_4_Å": {"columns": "the atom (and its neighbours), its distance from the defect in Å, its initial-state shift in r²SCAN, and the change in that from the perfect film, in eV", "rows": ["O 127 (In2Ga) 1.73 -0.01 0.28", "In 2 (5 O) 2.65 0.20 0.16", "Ga 50 (5 O, was 4 O) 2.66 -0.59 -0.27", "In 34 (6 O, was 5 O) 2.70 0.10 0.25", "O 179 (In4, was In3) 2.75 0.52 0.77", "Ga 61 (4 O) 2.80 0.35 0.15", "O 151 (InGa2) 2.83 0.46 0.03", "In 33 (6 O) 2.85 0.16 0.30", "O 178 (InGa2) 2.89 0.32 0.35", "O 112 (InGa2) 2.92 0.02 0.02", "O 150 (InGa2) 3.10 -0.29 -0.34", "O 88 (In4) 3.27 0.32 0.10", "O 76 (InGa2) 3.40 0.32 0.12", "O 163 (InGa2) 3.47 0.27 -0.12", "In 8 (5 O) 3.50 0.04 0.10", "O 86 (In3Ga, was In2Ga) 3.55 -0.64 -0.07", "Ga 36 (4 O) 3.78 0.20 0.00", "O 141 (Ga3) 3.81 0.64 0.17", "Ga 46 (4 O) 3.92 0.38 0.31", "In 0 (6 O) 4.00 0.47 0.16"]}, "initial-state_shifts_in_r²SCAN_of_the_cell's_107_O_other_than_a_hydroxyl's": {"mean_change_from_the_perfect_film_of_the_11_within_4_Å_eV": 0.12, "greatest_eV": {"here": 0.8, "at_the_same_sites_in_the_perfect_film": 0.81}, "number_over_+0.8_eV": {"here": 0, "at_the_same_sites_in_the_perfect_film": 1}}, "rough_addition_to_the_shifts_beside_the_defect_if_it_were_alone,_with_no_background_or_free_carriers,_as_a_point_charge_in_the_film's_calculated_static_permittivity_eV": 0.2, "mean_seconds_for_one_hole_on_16_vCPUs,_with_the_last_two_starting_from_r²SCAN's_orbitals": {"the start in PBEsol": 306, "r²SCAN": 468, "LAK": 539, "HSE06": 2984}, "run_times": ["r²SCAN ground state, with core levels and field gradients, in VASP, 2 runs (180 to 181 atoms): 501 to 940 s each on 16 vCPUs (Intel Xeon).", "single points with a core hole in r²SCAN, then LAK, then HSE06, in VASP, 2 runs (181 atoms): 3,899 to 4,700 s each on 16 vCPUs (AMD EPYC, Intel Xeon).", "LAK ground state, with core levels and field gradients, in VASP (181 atoms): 1,053 s on 16 vCPUs (AMD EPYC).", "HSE06 ground state, with core levels and field gradients, in VASP (181 atoms): 3,157 s on 16 vCPUs (Intel Xeon)."]}